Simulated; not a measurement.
{"formula": "CrNi14As", "space_group": "P4/mmm", "property": "relaxed structure and formation energy", "method": {"name": "r²SCAN", "program": "dft", "known_error": "On magnetic metals in our tests, it missed measured formation enthalpies by 0.08 eV per atom and volumes by 2% on average. Its competing phases and elements may have used any of our builds. Put on one zero, their energies agreed within 0.13 meV per atom in nine of ten, but about one magnetic run in fifty ended in another state."}, "notes": ["A learned potential took the relaxation's first steps, and DFT finished it. No distortion of lower symmetry was looked for, except any that an order of spins or orbitals brings, so the crystal may be unstable against one.", "The hull is built from a list of measured and predicted phases of these elements, in the same method. Most of those were relaxed by a learned potential and then loosely by DFT, which in a few left the potential's cell as it was.", "In our tests the cohesive energies of 22 transition metals missed by 0.4 eV per atom on average, and a compound carries its elements' errors in proportion.", "The states at the Fermi level are averaged over about 0.1 eV.", "A label such as Ni1 counts that element's sites, in the structure's order.", "Our list of phases has no other structure of this formula, so none was compared.", "r²SCAN puts the magnetic metals Cr, Fe and Co too low in energy beside many of their compounds, so one that has been made can seem unstable, most of all where that element is among its competing phases. In our tests, the formation energies of CoSb, Co₂P, Zr₂Co, HfCo₂, FeGe, FeSi and Cr₃Si lay about 0.1 to 0.2 eV per atom above measured ones, but those of Pt's alloys with Cr or Fe (CrPt₃, FePt, FePt₃ and Fe₃Pt) lay about as far below.", "r²SCAN can give a metal moments that are too large, or that the real one lacks, and can choose the wrong order."], "values": {"formation_energy_eV_per_atom": -0.004, "energy_above_hull_meV_per_atom": 59, "cohesive_energy_eV_per_atom": 4.47, "band_gap_eV": 0.0, "states_at_fermi_level_per_eV_per_atom": 1.17, "unenhanced_sommerfeld_coefficient_mJ_per_K2_per_mol_of_atoms": 2.77, "density_g_per_cm3": 9.07, "volume_Å3_per_atom": 10.85, "magnetic_order": "ferrimagnetic", "kind_of_order_is_decided_in_this_method": true, "net_moment_μB_per_formula_unit": 4.78, "dimensions_of_bonding": 3, "is_polar": false, "nearest_neighbours_Å": {"Ni–Ni": 2.46, "Cr–Ni": 2.49, "Ni–As": 2.49}, "neighbours": {"Cr": "12 Ni (4 at 2.49 and 8 at 2.51 Å) [cuboctahedron]", "Ni1, Ni2 and Ni3": "12 Ni at 2.46 to 2.49 Å [cuboctahedron]", "Ni4": "2 Cr at 2.49 Å, 2 As at 2.49 Å and 8 Ni at 2.51 Å", "Ni5": "10 Ni at 2.46 to 2.51 Å, 1 Cr at 2.51 Å and 1 As at 2.51 Å", "As": "12 Ni (4 at 2.49 and 8 at 2.51 Å) [AsNi₁₂ cuboctahedron]"}, "lowest_mixture_of_other_formulas": [{"formula": "Ni", "share_of_atoms": 0.812}, {"formula": "CrNiAs", "space_group": "P-62m", "share_of_atoms": 0.188, "formation_energy_eV_per_atom": -0.336, "structure_is_from": "the Materials Project"}], "energy_above_that_mixture_meV_per_atom": 59}, "structure": {"cell": {"a": 4.972, "c": 7.024}, "sites": [["Cr", "1a", 0, 0, 0], ["Ni", "1b", 0, 0, 0.5], ["Ni", "1d", 0.5, 0.5, 0.5], ["Ni", "2e", 0, 0.5, 0.5], ["Ni", "2f", 0, 0.5, 0], ["Ni", "8r", 0.2496, 0.2496, 0.2552], ["As", "1c", 0.5, 0.5, 0]], "relaxed_in": "r²SCAN", "before_relaxation": {"source": "a calculated one from the Alexandria database", "space_group": "P4/mmm", "cell": {"a": 5.029, "c": 7.003}, "sites": [["Cr", "1a", 0, 0, 0], ["Ni", "1b", 0, 0, 0.5], ["Ni", "1d", 0.5, 0.5, 0.5], ["Ni", "2e", 0, 0.5, 0.5], ["Ni", "2f", 0, 0.5, 0], ["Ni", "8r", 0.2482, 0.2482, 0.2512], ["As", "1c", 0.5, 0.5, 0]]}}, "notes_on_the_results": {"notes": ["The formation energy is relative to antiferromagnetic bcc Cr, ferromagnetic fcc Ni and black As (not its usual form)."]}, "run_times": {"relaxation_and_ground_state": ["The learned potential PET-OMat, first guess at the structure, which DFT may not use (16 atoms): 11 s on 4 vCPUs (Intel Xeon).", "r²SCAN single point, 4 runs (16 atoms): from 23 s (256 k-points, light settings) to 42 s (256 k-points, spin-polarised, light settings) on 4 vCPUs (Intel Xeon), summing to 2.3 min.", "r²SCAN single point, 3 runs (spin-polarised): from 32 s (16 atoms, 1,210 k-points) to 2.9 min (64 atoms, 128 k-points) on 16 vCPUs, summing to 4.4 min.", "r²SCAN relaxation, 3 runs (spin-polarised): from 29 s (16 atoms, 216 k-points, 6 steps) to 4.8 min (64 atoms, 64 k-points, 5 steps) on 16 vCPUs (Intel Xeon), summing to 6.0 min.", "r²SCAN single point, 7 runs (spin-polarised): from 73 s (32 atoms, 128 k-points, light settings) to 16 min (32 atoms, 480 k-points) on 16 vCPUs (Intel Xeon), summing to 31 min.", "r²SCAN relaxation (32 atoms, 108 k-points, spin-polarised, 6 steps): 21 min on 16 vCPUs (Intel Xeon).", "r²SCAN single point with band energies (16 atoms, 1,210 k-points, bands at 144 k-points, spin-polarised): 71 s on 16 vCPUs (Intel Xeon).", "Together these used 17 vCPU-hours."]}}